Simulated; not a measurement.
{"formula": "Mg3RhIn3Ge2", "space_group": "P-62m", "property": "electric field gradients and quadrupole couplings", "method": {"name": "r²SCAN", "program": "dft", "known_error": "In our tests on 74 crystals, 83 quadrupole couplings of various elements lay typically 10% from the measured ones, and within 25% four times in five, though small ones can be far off."}, "notes": ["The gradients are for atoms at rest. Vzz is the tensor's principal value of largest size. A coupling is the size of eQVzz/h, for the isotope's tabulated quadrupole moment Q (Stone, IAEA, INDC(NDS)-0833, 2021).", "Spin–orbit coupling is left out, which can move the gradients at and beside In. In our tests it moved some heavy elements' by next to nothing, and Bi's in Bi₂Se₃ by over half."], "caution": "Some of these results are doubtful; see the notes after them.", "values": {"sites": {"Mg": {"Vzz_1e21_V_per_m2": -1.05, "asymmetry": 0.32, "isotope": "25Mg", "quadrupole_coupling_size_MHz": 5.05, "highest_NQR_line_MHz": 1.49}, "Rh": {"Vzz_1e21_V_per_m2": 6.49, "asymmetry": 0.0}, "In": {"Vzz_1e21_V_per_m2": 6.84, "asymmetry": 0.71, "Vzz_axis": "at right angles to c", "isotope": "115In", "quadrupole_coupling_size_MHz": 128, "highest_NQR_line_MHz": 20.4}, "Ge": {"Vzz_1e21_V_per_m2": null}}}, "structure": {"cell": {"a": 7.324, "c": 3.923}, "sites": [["Mg", "3f", 0.3838, 0, 0], ["Rh", "1a", 0, 0, 0], ["In", "3g", 0.7439, 0, 0.5], ["Ge", "2d", "1/3", "2/3", 0.5]], "relaxed_in": "r²SCAN", "starting_structure": "a calculated one from the Alexandria database"}, "ground_state": {"method": "r²SCAN", "program": "dft", "energy_above_hull_meV_per_atom": 102, "magnetic_order": "none"}, "notes_on_the_results": {"notes": ["In 10²¹ V/m², Vzz comes out as −0.1 (asymmetry 0.00) at Ge. That isn't given as a value, since it changes much with the k-points.", "By Löwdin's projections, In's p orbital along the axis of Vzz holds 0.74 electrons, and the two across it 0.83 each on average. These counts move charge from anions to cations, so they compare only between sites with like neighbours, and to about 0.03 electron. In our tests an imbalance of under 0.2 electron followed the gradient poorly.", "At Mg and Rh, a coarser mesh of k-points may change the gradient by up to a quarter, or by 0.04 × 10²¹ V/m² where it is small."]}, "run_times": {"this_property": ["r²SCAN single point with electric field gradients (9 atoms, 2,541 k-points): 21 s on 16 vCPUs (AMD EPYC).", "r²SCAN single point with electric field gradients (9 atoms, 1,296 k-points): 41 s on 4 vCPUs (Intel Xeon).", "r²SCAN single point (9 atoms, 637 k-points): 22 s on 4 vCPUs (AMD EPYC).", "Together these used 9.8 vCPU-minutes."]}}